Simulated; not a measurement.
{"formula": "LiCa2Rh3", "space_group": "R-3m", "property": "relaxed structure and formation energy", "method": {"name": "r²SCAN", "program": "dft", "known_error": "On alloys and other crystals with few anions or none in our tests, it missed measured formation enthalpies by 0.05 eV per atom and volumes by 1.5% on average. Its competing phases and elements may have used any of our builds. Put on one zero, their energies agreed within 0.13 meV per atom in nine of ten, but about one magnetic run in fifty ended in another state."}, "notes": ["A learned potential took the relaxation's first steps, and DFT finished it. No distortion of lower symmetry was looked for, except any that an order of spins or orbitals brings, so the crystal may be unstable against one.", "The hull is built from a list of measured and predicted phases of these elements, in the same method. Most of those were relaxed by a learned potential and then loosely by DFT, which in a few left the potential's cell as it was.", "In our tests the cohesive energies of 22 transition metals missed by 0.4 eV per atom on average, and a compound carries its elements' errors in proportion.", "The states at the Fermi level are averaged over about 0.1 eV.", "The formation energy is relative to bcc Li, fcc Ca and fcc Rh.", "Our list of phases has no other structure of this formula, so none was compared.", "The calculation leaves out spin–orbit coupling, which is strong on Rh, and can change or remove the moments, and with them the order and any gap.", "r²SCAN can give a metal moments that are too large, or that the real one lacks, and can choose the wrong order."], "caution": "Some of these results are doubtful; see the notes after them.", "values": {"formation_energy_eV_per_atom": -0.368, "energy_above_hull_meV_per_atom": 0, "cohesive_energy_eV_per_atom": 4.05, "band_gap_eV": 0.0, "states_at_fermi_level_per_eV_per_atom": 0.61, "unenhanced_sommerfeld_coefficient_mJ_per_K2_per_mol_of_atoms": 1.43, "density_g_per_cm3": 6.13, "volume_Å3_per_atom": 17.87, "magnetic_order": "ferromagnetic", "kind_of_order_is_decided_in_this_method": false, "net_moment_μB_per_formula_unit": 1.12, "dimensions_of_bonding": 3, "is_polar": false, "nearest_neighbours_Å": {"Rh–Rh": 2.66, "Li–Rh": 2.67, "Ca–Rh": 3.09}, "neighbours": {"Li": "6 Rh at 2.67 Å and 6 Ca at 3.14 Å [icosahedron]", "Ca": "9 Rh (6 at 3.09 and 3 at 3.19 Å), 4 Ca (1 at 3.13 and 3 at 3.31 Å) and 3 Li at 3.14 Å", "Rh": "4 Rh at 2.66 Å, 2 Li at 2.67 Å and 6 Ca (4 at 3.09 and 2 at 3.19 Å) [icosahedron]"}, "lowest_mixture_of_other_formulas": [{"formula": "CaRh2", "space_group": "P6_3/mmc", "share_of_atoms": 0.5, "formation_energy_eV_per_atom": -0.448, "structure_is_by_analogy": true}, {"formula": "LiCa2Rh2", "space_group": "Immm", "share_of_atoms": 0.417, "formation_energy_eV_per_atom": -0.328, "structure_is_from": "Alexandria"}, {"formula": "Li", "share_of_atoms": 0.083}], "energy_above_that_mixture_meV_per_atom": -7}, "structure": {"cell": {"a": 5.329, "c": 13.076}, "sites": [["Li", "3a", 0, 0, 0], ["Ca", "6c", 0, 0, 0.3805], ["Rh", "9d", 0.5, 0, 0.5]], "relaxed_in": "r²SCAN", "before_relaxation": {"source": "a guess, made by putting other elements into another crystal's structure, and relaxing or resizing it with learned potentials", "space_group": "R-3m", "cell": {"a": 5.327, "c": 12.913}, "sites": [["Li", "3a", 0, 0, 0], ["Ca", "6c", 0, 0, 0.377], ["Rh", "9d", 0.5, 0, 0.5]]}}, "notes_on_the_results": {"notes": ["The relaxed crystal is itself among the listed phases, one built by analogy with a form of Ca₂NiRh₃.", "The magnetic order is undecided, since the lowest states are too close to rank with confidence."]}, "run_times": {"relaxation_and_ground_state": ["The learned potential PET-MAD, first guess at the structure, which DFT may not use (6 atoms): 11 s on 4 vCPUs (AMD EPYC).", "r²SCAN single point, 10 runs: from 3 s (6 atoms, 108 k-points, spin-polarised) to 15 s (6 atoms, 1,024 k-points, spin-polarised) on 4 vCPUs (AMD EPYC), summing to 82 s.", "r²SCAN single point, 7 runs (spin-polarised): from 6 s (12 atoms, 200 k-points, light settings) to 12 s (24 atoms, 100 k-points, light settings) on 16 vCPUs (AMD EPYC), summing to 53 s.", "r²SCAN relaxation, 2 runs (spin-polarised): 7 s (6 atoms, 7×7×7 k-mesh, 6 steps) and 10 s (12 atoms, 512 k-points, 5 steps) on 16 vCPUs (AMD EPYC).", "r²SCAN single point with band energies (6 atoms, 1,024 k-points, bands at 209 k-points, spin-polarised): 8 s on 16 vCPUs (AMD EPYC).", "Together these used 27 vCPU-minutes."]}}